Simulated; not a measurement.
{"formula": "CsKUS3", "space_group": "C2/c", "property": "Bader charges", "method": {"name": "r²SCAN+rVV10, with Bader's analysis of the density", "program": "our DFT code", "known_error": "In our tests on over 100 crystals, our DFT code's and VASP's mean charges of an element differed by 0.01 e in the median, and by about 0.3 e at most, in perchlorates, where our DFT code's match a calculation with all the electrons."}, "notes": ["A Bader charge is not an oxidation state: in a salt it's usually smaller, and in an alloy it also counts how the atoms share the space.", "Our own script averages the atoms' charges, and gives any maximum of the density on a bond between two like atoms of a non-metal or metalloid to those atoms.", "The values leave out spin–orbit coupling.", "The remaining notes are on the crystal's structure and ground state.", "A partly filled 5f shell has several states in r²SCAN, and a calculation can end in one that is up to 0.1 eV per atom above the lowest, with another gap and another ranking of the magnetic orders.", "The ground state's moments on uranium are the spins alone, without the orbital moments that spin–orbit coupling brings. The real moments on uranium, and their order, may be quite different, or they may vanish.", "r²SCAN puts the filled 5f levels of uranium too high and the empty ones too low, so the real gap may be much wider than r²SCAN's.", "With spin–orbit coupling a gap in r²SCAN+rVV10 is usually too narrow, so it needn't be nearer the real one than the gap without.", "r²SCAN+rVV10 can choose the wrong magnetic order, or give one to a crystal that really has none."], "caution": "The crystal's structure or ground state is in some doubt; see the notes after the results.", "values": {"mean_charges_e": {"Cs": 0.82, "K": 0.81, "U": 2.05, "S": -1.23}, "mean_basin_volumes_Å3": {"Cs": 40.8, "K": 22.4, "U": 23.3, "S": 38.2}}, "structure": {"cell": {"a": 7.43, "b": 15.386, "c": 7.268, "beta": 104.44}, "sites": [["Cs", "4e", 0, 0.2537, 0.25], ["K", "4e", 0, 0.5828, 0.25], ["U", "4e", 0, 0.9449, 0.25], ["S", "4e", 0, 0.7808, 0.25], ["S", "8f", 0.2183, 0.0503, 0.5026]], "relaxed_in": "r²SCAN+rVV10", "starting_structure": "a calculated one from the Alexandria database"}, "ground_state": {"method": "r²SCAN+rVV10", "program": "our DFT code", "energy_above_hull_meV_per_atom": 87, "magnetic_order": "ferromagnetic", "kind_of_order_is_decided_in_this_method": false}, "notes_on_the_results": {"notes": ["The remaining notes are on the crystal's structure and ground state.", "The magnetic order is undecided, since the lowest states are too close to rank with confidence."]}, "run_times": {"this_property": ["Our DFT code, r²SCAN+rVV10 single point with Bader charges (12 atoms, 192 k-points, spin-polarised): 8.4 min on 16 vCPUs (Intel Xeon)."]}}